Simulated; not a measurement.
{"material": "amorphous Si₉₀Li₁₀ oxide", "family": "silicate glasses and oxynitrides", "design": {"base": "Si", "second": "Li", "second_percent": 10, "third": null, "third_percent": 0, "fourth": null, "fourth_percent": 0, "nitrogen": 0}, "nominal_atomic_percent": {"Li": 3.51, "O": 64.91, "Si": 31.58}, "method": "The learned potential PET-MAD-S 1.6 cooled 6 melts of about 101 atoms (starting temperature 4400 to 4500 K) at 120 K/ps, with its pressure corrected to DFT's, to 45% of their starting temperature, and then to 300 K in a few ps. r²SCAN+rVV10 then relaxed each glass's atoms and volume at 0 K. Springs kept the hot anions from pairing. So fast a quench leaves more disorder than a real glass has, and the composition may really crystallise or unmix. VASP then calculated the cells in r²SCAN+rVV10 at one k-point, without spin. A cell counts as relaxed if no force is over 0.15 eV/Å. A learned potential proposes how the ions follow a strain or a field, and directions in which it slides are pinned. That can leave one cell's modulus a fifth too high. The moduli are Voigt's averages, an upper bound. Neighbours are counted within 1.32 times the cation's usual distance to its three nearest anions, and their means are over the cations. The mean bond length averages each kind of bond's median. The formation energy is from the elements' crystals and molecules, whose runs had their own cutoff and k-meshes, with no correction. The electrons' responses are plain r²SCAN's. The spectrum is of independent electrons on a finer mesh, with the empty bands raised by HSE06's shift. Tauc's line is fitted where α is 30,000 to 200,000 per cm, and no gap is given where it ends well below the cells' lowest transitions. The index is at 633 nm, from ε∞ in a finite field, with that spectrum's dispersion.", "check_against_measurements": {"summary": "Against measurements on dense films and bulk glasses of oxides and oxynitrides, this method's mean error, and its root-mean-square error in a change, were: density 1% low and 5% (45 cases); Young's modulus 18% low and 21% (29 cases); index 1% high and 3% (34 cases); dielectric constant κ 3% low and 37% (76 cases); Tauc gap 13% low and 23% (31 cases, and 1 with no value). Over amorphous materials of all sorts, they were 1% high and 2% for 50 bond lengths, and 1% high and 13% for 53 coordination numbers. No formation energy or thermal conductivity was compared.", "properties": {"density": {"bar": "met", "least_change_taken_as_resolved": "12%"}, "Young's modulus": {"bar": "missed, with an error in a change of 21% (23% among films), against a bar of 11% and 64% for predicting no change", "least_change_taken_as_resolved": "26%"}, "refractive index": {"bar": "missed, with an error in a change of 4.1% among films, against a bar of 3.5% and 19% for predicting no change", "least_change_taken_as_resolved": "7%"}, "dielectric constant κ": {"bar": "missed, with an error in a change of 37% (45% among films), against a bar of 15% and 90% for predicting no change", "least_change_taken_as_resolved": "57%"}, "Tauc gap": {"bar": "missed, with an error in a change of 23%, against a bar of 9% and 39% for predicting no change", "least_change_taken_as_resolved": "26%"}, "mean bond length": {"bar": "missed, with an error in a change of 2.7% among films, against a bar of 2% and 22% for predicting no change", "least_change_taken_as_resolved": "4%"}, "mean coordination number": {"bar": "missed, with an error in a change of 13% (15% among films), against a bar of 10% and 69% for predicting no change", "least_change_taken_as_resolved": "17%"}}}, "density_g_per_cm3": {"mean": 2.285, "standard_error": 0.026, "cells": 6}, "youngs_modulus_gpa": {"mean": 66.378, "standard_error": 4.777, "cells": 6}, "refractive_index": {"mean": 1.479, "standard_error": 0.005, "cells": 4}, "static_dielectric_constant": {"mean": 4.278, "standard_error": 0.107, "cells": 4}, "tauc_gap_ev": {"mean": 7.776, "standard_error": 0.081, "cells": 4}, "mean_coordination": {"mean": 3.962, "standard_error": 0.024, "cells": 6}, "mean_bond_length_angstrom": {"mean": 1.652, "standard_error": 0.004, "cells": 6}, "formation_energy_ev_per_atom": {"mean": -2.949, "standard_error": 0.006, "cells": 6}, "reuss_lower_bound_on_youngs_modulus_gpa": 57.993, "neighbours": {"Li": {"O": {"number": 3.455, "median_distance_angstrom": 1.988}}, "O": {"Li": {"number": 0.193, "median_distance_angstrom": 1.988}, "Si": {"number": 1.954, "median_distance_angstrom": 1.619}}, "Si": {"O": {"number": 4.021, "median_distance_angstrom": 1.619}}}, "spectrum": {"note": "Near and below the gap it includes the defect states that so fast a quench leaves.", "photon_energy_ev": [6.8, 7.3, 7.8, 8.3, 8.8, 9.3, 9.8, 10.3, 10.8], "epsilon_2": [0.015, 0.025, 0.051, 0.09, 0.207, 0.408, 0.73, 0.983, 1.313]}, "notes_on_the_results": {"remarks": ["HSE06's highest filled and lowest empty levels at Γ, which may be a defect's, lie 5.79, 5.78, 6.33, 5.48 eV apart in the cells. It puts the six levels on each side of the gap 1.11 eV further apart, on average, than r²SCAN does.", "Tauc's line is fitted to the cells' mean r²SCAN spectrum of independent electrons, raised by that much, where α is 30,000 to 200,000 cm⁻¹. α first reaches 10,000 cm⁻¹ at 7.70 eV and 100,000 cm⁻¹ at 9.25 eV.", "The cells' own indices are 1.493, 1.467, 1.480, 1.474, and those cells' mean density is 2.266 g/cm³."]}, "run_times": ["melt and quench on the learned potential PET-MAD-S 1.6 (102 atoms): 3,561 s on 4 vCPUs (Intel Xeon).", "r²SCAN+rVV10 relaxation in VASP, 6 runs (99 to 102 atoms): 225 to 1,760 s each on 16 vCPUs (AMD EPYC, Intel Xeon).", "r²SCAN response to a field in VASP, 4 runs (99 to 102 atoms): 804 to 1,632 s each on 16 vCPUs (AMD EPYC, Intel Xeon).", "r²SCAN response to a field in VASP (again, by damped steps, as the Born charges had missed their sum rule), 4 runs (99 to 102 atoms): 1,234 to 1,941 s each on 16 vCPUs (AMD EPYC, Intel Xeon).", "r²SCAN+rVV10 force constants in VASP, 4 runs (99 to 102 atoms): 390 to 970 s each on 16 vCPUs (AMD EPYC, Intel Xeon).", "r²SCAN+rVV10 elastic constants in VASP, 6 runs (99 to 102 atoms): 758 to 1,835 s each on 16 vCPUs (AMD EPYC, Intel Xeon).", "HSE06 levels in VASP, 4 runs (99 to 102 atoms): 113 to 241 s each on 16 vCPUs (AMD EPYC, Intel Xeon).", "r²SCAN optical spectrum in VASP, 4 runs (99 to 102 atoms): 320 to 654 s each on 16 vCPUs (AMD EPYC, Intel Xeon).", "melt and quench on the learned potential PET-MAD-S 1.6 (with VASP's single points, to correct its pressure), 5 runs (99 to 102 atoms): 6,381 to 7,759 s each on 4 vCPUs (AMD EPYC)."]}